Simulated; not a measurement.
{"formula": "SrAu4", "space_group": "C2/m", "property": "orbital make-up of the electronic states", "method": {"name": "r²SCAN, with Löwdin's projections of the states", "program": "our DFT code", "known_error": "In our tests on 61 crystals, our DFT code and VASP agreed within 0.05 eV on a centre and 1 point on a share nine times in ten, but another choice of orbitals often changes a share by 10 to 60% of itself, and typically moves a centre by 0.1 eV, or by 0.3 for an early metal's d and 0.7 for a metal's p."}, "notes": ["Our DFT code projects the states on free atoms' orbitals, made orthogonal by Löwdin's method, and our own script averages over energy, so counts and shares are approximate.", "A shell's centre is the mean energy of the middle 80% of its filled states, over all its element's atoms, and its marks are the means around their 10% and 90% points. Its count includes its share of the bonds, so a formally empty shell has one too.", "Energies are from the Fermi level, and states are counted down to −12 eV. A shell may have gaps between its marks, so its centre is a mean and needn't be a level. Weight in a distant band can pull a mark far out, and the centre too.", "Densities of states are of both spins, and are converged to about 5%, except beside narrow peaks and in dips. Those at the Fermi level are averaged over about 0.1 eV, so beside a steep edge they take in its tail.", "The empty d shell of Sr is projected on for the shares, and not for the counts.", "The d shell of Sr is wide enough to take in part of the neighbours' states, so its weight at the Fermi level can be too high.", "These states are calculated without spin–orbit coupling, which would split Au 5d."], "caution": "Some of these results are doubtful; see the notes after them.", "structure": {"cell": {"a": 5.183, "b": 8.878, "c": 5.235, "beta": 112.56}, "sites": [["Sr", "2a", 0, 0, 0], ["Au", "8j", 0.1043, 0.3408, 0.2847]], "relaxed_in": "r²SCAN", "starting_structure": "a calculated one from the Alexandria database"}, "values": {"filled_shells": {"Au 5d": {"electrons_per_atom": 9.8, "centre_eV": -4.11, "lower_mark_eV": -5.6, "upper_mark_eV": -2.5}}, "states_at_the_fermi_level_per_eV_per_atom": 0.29, "mean_states_per_eV_per_atom_in_ranges_from_the_fermi_level": {"−1.5 to 0 eV": 0.28, "−0.3 to 0 eV": 0.29, "0 to 0.3 eV": 0.28, "0 to 1.5 eV": 0.33}, "shares_at_the_fermi_level_percent": {"Sr 4d": 26, "Au 5d": 20, "the rest": 55}, "states_at_the_fermi_level_per_eV_per_atom_of_its_element": {"Sr 4d": 0.38, "Au 5d": 0.072}}, "ground_state": {"method": "r²SCAN", "program": "our DFT code", "energy_above_hull_meV_per_atom": 57, "magnetic_order": "none"}, "notes_on_the_results": {"notes": ["Within 1.5 eV of the Fermi level the density of states, per eV and atom and averaged over about 0.1 eV, is highest (0.40) at +1.35 eV. Within 1.5 eV of the Fermi level it is lowest (0.26) at −0.80 eV.", "The rest of the states lies in shells that aren't named, such as most elements' outer s, or in no orbital, as between the atoms. At the Fermi level it is so large that the named shells are a poor description. Most metals' empty p shells aren't projected on, so their neighbours' counts and shares take in part of that weight."]}, "run_times": {"this_property": ["Our DFT code, r²SCAN single point with density of states, 2 runs (5 atoms, 648 k-points, 3,584-point k-mesh for the density of states): 23 to 26 s each on 16 vCPUs (AMD EPYC).", "Of these, the runs added for the analysis of the shells (methods run: r²SCAN) used 6.1 vCPU-minutes.", "Of these, the runs added for the analysis of the Fermi level (methods run: r²SCAN) used 6.9 vCPU-minutes.", "A calculation may also rest on runs that weren't added for it."]}}